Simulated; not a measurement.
{"formula": "Cs2MnSiO4", "space_group": "Cmc2_1", "property": "electric field gradients and quadrupole couplings", "method": {"name": "r²SCAN+U (U = 1.7 eV on Mn)", "program": "dft", "known_error": "In our tests on 74 crystals, none a known magnet or with a U, 83 quadrupole couplings lay typically 10% from the measured ones, but small ones can be far off, and in four salts with nearly degenerate d orbitals Fe's Mössbauer splittings were mostly 1.6 to 3 times too large."}, "notes": ["The gradients are for atoms at rest. Vzz is the tensor's principal value of largest size. A coupling is the size of eQVzz/h, for the isotope's tabulated quadrupole moment Q (Stone, IAEA, INDC(NDS)-0833, 2021). A site's number counts its element's sites in the structure's order.", "The gradients are those of the magnetic state, whose order, uneven filling of the orbitals or slight distortion can give a site a gradient or an asymmetry that the structure's symmetry forbids. Where it makes a site's atoms differ, the largest is given. An NQR line leaves out the hyperfine field of that order, which would split it.", "The remaining notes are on the crystal's structure and ground state.", "In our tests on oxides of divalent Mn or Ni, the gap in r²SCAN with a U was mostly too narrow, by up to 1.8 eV.", "r²SCAN+U can choose the wrong magnetic order, or give one to a crystal that really has none."], "caution": "Some of these results are doubtful; see the notes after them.", "structure": {"cell": {"a": 5.955, "b": 12.579, "c": 8.212}, "sites": [["Cs", "4a", 0, 0.0776, 0], ["Cs", "4a", 0, 0.4099, 0.1446], ["Mn", "4a", 0, 0.2057, 0.4197], ["Si", "4a", 0, 0.3064, 0.7076], ["O", "4a", 0, 0.1771, 0.6716], ["O", "4a", 0, 0.3577, 0.522], ["O", "8b", 0.2229, 0.3455, 0.8067]], "relaxed_in": "r²SCAN+U (U = 1.7 eV on Mn)", "starting_structure": "a calculated one from the Open Quantum Materials Database"}, "values": {"sites": {"Cs1": {"Vzz_1e21_V_per_m2": 11.1, "asymmetry": 0.05, "isotope": "133Cs", "quadrupole_coupling_size_MHz": 0.92, "highest_NQR_line_MHz": 0.197}, "Cs2": {"Vzz_1e21_V_per_m2": -4.93, "asymmetry": 0.92, "isotope": "133Cs", "quadrupole_coupling_size_MHz": 0.409, "highest_NQR_line_MHz": 0.08}, "Mn": {"Vzz_1e21_V_per_m2": 8.04, "asymmetry": 0.17, "Vzz_axis": "at 88° to its shortest bond (to O)", "isotope": "55Mn", "quadrupole_coupling_size_MHz": 64.1, "highest_NQR_line_MHz": 19.1}, "Si": {"Vzz_1e21_V_per_m2": 1.02, "asymmetry": 0.48}, "O1": {"Vzz_1e21_V_per_m2": 4.17, "asymmetry": 0.58, "isotope": "17O", "quadrupole_coupling_size_MHz": 2.58, "highest_NQR_line_MHz": 0.732}, "O2": {"Vzz_1e21_V_per_m2": 3.7, "asymmetry": 0.88, "isotope": "17O", "quadrupole_coupling_size_MHz": 2.29, "highest_NQR_line_MHz": 0.617}, "O3": {"Vzz_1e21_V_per_m2": 5.29, "asymmetry": 0.42, "isotope": "17O", "quadrupole_coupling_size_MHz": 3.27, "highest_NQR_line_MHz": 0.952}}}, "ground_state": {"method": "r²SCAN+U", "program": "dft", "energy_above_hull_meV_per_atom": 0, "magnetic_order": "antiferromagnetic"}, "notes_on_the_results": {"notes": ["By Löwdin's projections, Mn's d orbitals hold 5.25 electrons, and dxy + dx²−y² − (dxz + dyz)/2 − dz² is +0.06, with z along the axis of Vzz. These counts move charge from anions to cations, so they compare only between sites with like neighbours, and to about 0.03 electron. A positive imbalance makes Vzz more positive, but uneven p orbitals, which aren't counted, often outweigh it.", "Where the asymmetry is near 1, Vzz's sign and axis say little."]}, "run_times": {"this_property": ["r²SCAN+U single point with electric field gradients (16 atoms, 160 k-points, spin-polarised): 61 s on 16 vCPUs (Intel Xeon).", "r²SCAN+U single point (16 atoms, 160 k-points, spin-polarised): 58 s on 16 vCPUs (AMD EPYC).", "Together these used 32 vCPU-minutes."]}}